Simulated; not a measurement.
{"title": "The residual resistivity of Al3Sc (L12) with B between the sites, 12.0 for each 100 of all its sites", "composition, at.%": {"Sc": 22.3, "Al": 67.0, "B": 10.7}, "the perfect crystal": "Al3Sc (L12), Pm-3m (221)", "series": ["The residual resistivity of Al3Sc (L12) with B between the sites", "The residual resistivity of Al3Sc (L12) with defects, about 12 for each 100 of all the crystal's sites", "The residual resistivity of conductors with B between the sites, about 12 for each 100 of all the crystal's sites"], "method": "The Kubo–Greenwood formula, summed by our own script on the levels and velocities of plane-wave PAW DFT in VASP 6.6.1, in r²SCAN, PBEsol and LDA, all on structures that PBEsol relaxed at 520 eV on 2×2×2 k-points. Each method has one self-consistent run on each cell, on 8 other inequivalent k-points, at 400 eV, with a Gaussian smearing of 0.1 eV and the PBE PAW datasets B, Al and Sc_sv. The runs have no spin, and no moments were tried. A periodic cell conducts perfectly by itself, so each one's conductivity, as a mean over directions, was summed with an added scattering rate η of 0.1 to 0.5 eV (a Lorentzian's half width), and fitted to 1/(ρ + aη) + cη. The result is the cells' mean ρ, and the extrapolation is our own. The atoms are at rest, so it leaves out phonons, as well as grain boundaries, surfaces, spin–orbit coupling and localisation beyond the cell.", "structures found by": "Three supercells of different shapes each had 52 Sc and 156 Al sites. In each, 25 B atoms were put at random, but at least 2.45 Å apart, on images of one place. That place is the lowest that the learned potential PET-MAD found for a lone one, by relaxing it from 5 holes and points between neighbours. Each cell was shaken and relaxed on PET-MAD, and PBEsol then relaxed its atoms and its cell. The disorder is frozen in, and wasn't annealed. We didn't calculate whether the crystal would hold so much, or would hold it in this form, so a real film may instead have other defects, clusters or a second phase.", "our tests": "We compared about 680 of our results with about 3 defects for each 100 sites, in PBEsol, with the dilute limit by another method and program, which they needn't match exactly. In hosts with ample carriers, about 530 defects with no spin gave a median of 0.99 times that limit, with four fifths between 0.78 and 1.22 times, and all between 0.3 and 2.5. Another 70 weak scatterers, whose limit is under 5 µΩ·cm, gave 0.8 to 2.3 times, and 34 that were run with spin 0.2 to 1.9. In semimetals and other hosts with few carriers, 46 gave 0.1 to 3.3 times. That leaves out the cases that we call unresolved and ten whose guests lay in another place, and no larger amount was compared. The functionals share these errors, so their spread is no bound on them.", "lab check": "This method narrowly passed its lab check on crystals. r²SCAN (or PBEsol, for three with moments) was off by a factor of 1.32 on average, where our limit for passing is 1.35, against the measured residual resistivities of 21 crystals with 2 to 26% of vacancies or solutes. It gave 0.6 to 1.3 times the measured value, but 3.5 times for one nitride whose perfect crystal is unstable. It put in the right order all ten pairs that differ only in amount, and whose measured values differ by over 20%. None had interstitials or exchanged atoms, and none was of NiAl, TiN, Ru, Mo, Rh or Ir.", "results": {"r²SCAN": {"the residual resistivity, in µΩ·cm": 85.8, "the same from each cell alone, µΩ·cm": [88.3, 80.3, 88.7], "the same from η of 0.2 to 0.6 eV, µΩ·cm": 88.3, "the same for the perfect crystal, which should give zero, µΩ·cm": 0.2, "states at the Fermi level, per eV and atom": 0.34, "the perfect crystal's states there": 0.29}, "PBEsol": {"the residual resistivity, in µΩ·cm": 82.5, "the same from each cell alone, µΩ·cm": [83.6, 78.4, 85.5], "the same from η of 0.2 to 0.6 eV, µΩ·cm": 85.2, "the same for the perfect crystal, which should give zero, µΩ·cm": 0.3, "states at the Fermi level, per eV and atom": 0.37, "the perfect crystal's states there": 0.31}, "LDA": {"the residual resistivity, in µΩ·cm": 81.8, "the same from each cell alone, µΩ·cm": [82.9, 77.9, 84.7], "the same from η of 0.2 to 0.6 eV, µΩ·cm": 84.6, "the same for the perfect crystal, which should give zero, µΩ·cm": 0.3, "states at the Fermi level, per eV and atom": 0.37, "the perfect crystal's states there": 0.31}}, "the methods' range, as % of their mean": 5, "the resistivity over the number of defects for each 100 of all the sites, µΩ·cm": {"r²SCAN": 7.1, "PBEsol": 6.9, "LDA": 6.8}, "each element's rough share of the states at the Fermi level within the atoms' spheres, in r²SCAN, %": {"Sc": 56, "Al": 32, "B": 12}, "the relaxed cells, in PBEsol": {"density, g/cm³": 2.97, "the perfect crystal's density, g/cm³": 3.08, "swelling over the perfect crystal with as many sites, % by volume (unsure by 0.5 points or more)": 8.2, "a guest's mean number of host atoms within 1.25 times its distance from the second nearest": {"Al": 4.0, "Sc": 2.0}, "the largest principal strain of any cell against the perfect crystal, at equal volumes, % (unsure by up to 2 points)": 1.3, "rms move of the atoms from their sites, Å": 0.16, "shortest and typical distance from an atom of the first element to the nearest of the second, Å": {"B–B": [1.72, 3.09], "B–Sc": [2.17, 2.24], "B–Al": [2.03, 2.07], "Sc–Sc": [3.42, 3.99], "Sc–Al": [2.63, 2.84], "Al–Al": [2.71, 2.86]}}, "the first cell": {"vectors, Å": [[0.003, 8.389, -12.596], [0.009, 12.589, 8.401], [16.694, 0.01, 0.003]], "atoms, Å": [["B", 4.15, 18.84, -4.23], ["B", 8.36, 6.3, -0.07], ["B", 12.52, 8.51, 2.09], ["B", 4.13, 12.5, -1.95], ["B", 4.13, 2.24, -0.02], ["B", 4.13, 14.5, -4.17], ["B", 12.53, 14.73, -8.3], ["B", 0.08, 10.53, 4.27], ["B", 12.57, 18.91, -4.15], ["B", 4.13, 8.4, -2.04], ["B", 4.06, 12.52, -6.44], ["B", 10.58, 8.33, -8.44], ["B", 8.35, 12.62, 2.14], ["B", 12.57, 4.21, 2.04], ["B", 16.68, 12.63, -6.27], ["B", 6.28, 12.43, -4.25], ["B", 10.42, 12.47, -8.35], ["B", 6.39, 8.31, -4.31], ["B", 8.39, 8.5, 2.14], ["B", 12.46, 12.65, 2.16], ["B", 6.15, 8.35, -8.42], ["B", 14.63, 12.62, -0.01], ["B", 1.94, 8.27, -4.25], ["B", 8.36, 16.77, -2.09], ["B", 0.04, 10.45, -8.53], ["Al", 16.69, 10.51, -10.63], ["Al", 1.98, 8.32, -10.55], ["Al", 2.02, 2.19, -0.02], ["Al", 16.64, 6.31, -2.11], ["Al", 2.06, 4.36, -2.11], ["Al", 2.01, 6.2, -4.25], ["Al", 16.61, 6.37, 2.01], ["Al", 2.05, 4.34, 2.01], ["Al", 2.03, 6.38, -0.02], ["Al", 16.66, 10.48, -6.36], ["Al", 1.98, 8.3, -6.35], ["Al", 2.09, 10.49, -8.57], ["Al", 0.05, 10.46, -2.0], ["Al", 2.0, 8.41, -2.1], ["Al", 1.9, 10.35, -4.24], ["Al", 16.69, 10.52, 2.16], ["Al", 2.07, 8.39, 2.14], ["Al", 2.1, 10.5, 0.22], ["Al", 0.04, 10.47, 6.36], ["Al", 2.07, 16.64, -6.31], ["Al", 2.16, 10.53, 4.24], ["Al", 0.03, 14.71, -6.23], ["Al", 2.02, 12.56, -6.37], ["Al", 2.09, 6.34, 4.13], ["Al", 0.1, 14.68, -2.03], ["Al", 2.04, 12.5, -1.98], ["Al", 2.03, 14.64, -4.14], ["Al", 0.03, 14.78, 2.13], ["Al", 2.13, 12.69, 2.23], ["Al", 2.1, 14.74, 0.08], ["Al", 0.04, 2.19, -2.09], ["Al", 2.07, 12.69, 6.28], ["Al", 2.11, 14.8, 4.26], ["Al", 16.69, 18.82, -2.11], ["Al", 2.07, 16.72, -2.05], ["Al", 2.04, 18.84, -4.22], ["Al", 16.62, 6.19, -6.3], ["Al", 2.07, 4.21, -6.3], ["Al", 2.03, 6.17, -8.41], ["Al", 4.11, 10.49, -10.54], ["Al", 6.22, 8.34, -10.53], ["Al", 6.24, 2.15, 0.02], ["Al", 4.2, 6.31, -2.11], ["Al", 6.28, 4.28, -2.11], ["Al", 6.32, 6.22, -4.23], ["Al", 4.22, 6.37, 2.15], ["Al", 6.27, 4.23, 2.02], ["Al", 6.28, 6.36, -0.03], ["Al", 3.97, 10.41, -6.49], ["Al", 6.28, 8.44, -6.37], ["Al", 6.2, 10.45, -8.5], ["Al", 4.11, 10.44, -1.85], ["Al", 6.27, 8.53, -2.16], ["Al", 6.44, 10.38, -4.34], ["Al", 4.25, 10.54, 2.25], ["Al", 6.29, 8.52, 2.18], ["Al", 6.26, 10.57, 0.08], ["Al", 4.14, 10.49, 6.26], ["Al", 6.24, 16.72, -6.34], ["Al", 6.24, 10.53, 4.36], ["Al", 4.11, 14.65, -6.34], ["Al", 6.21, 12.43, -6.39], ["Al", 6.26, 6.33, 4.21], ["Al", 4.17, 14.65, -2.01], ["Al", 6.27, 12.46, -2.09], ["Al", 6.27, 14.58, -4.23], ["Al", 4.21, 14.78, 2.2], ["Al", 6.26, 12.6, 2.21], ["Al", 6.28, 14.72, 0.08], ["Al", 4.15, 2.23, -2.12], ["Al", 6.25, 12.64, 6.35], ["Al", 6.26, 14.77, 4.3], ["Al", 4.14, 18.81, -2.11], ["Al", 6.26, 16.78, -2.03], ["Al", 6.27, 18.87, -4.19], ["Al", 4.1, 6.21, -6.37], ["Al", 6.22, 4.22, -6.25], ["Al", 6.21, 6.24, -8.35], ["Al", 8.28, 10.45, -10.52], ["Al", 10.49, 8.46, -10.54], ["Al", 10.41, 2.1, 0.02], ["Al", 8.4, 6.25, -2.17], ["Al", 10.42, 4.18, -2.14], ["Al", 10.52, 6.22, -4.23], ["Al", 8.44, 6.36, 2.07], ["Al", 10.45, 4.12, 2.1], ["Al", 10.45, 6.32, -0.11], ["Al", 8.45, 10.46, -6.33], ["Al", 10.57, 8.37, -6.33], ["Al", 10.5, 10.41, -8.38], ["Al", 8.47, 10.54, -2.2], ["Al", 10.53, 8.42, -2.18], ["Al", 10.56, 10.49, -4.3], ["Al", 8.41, 10.56, 2.15], ["Al", 10.46, 8.55, 2.07], ["Al", 10.46, 10.52, -0.18], ["Al", 8.33, 10.54, 6.38], ["Al", 10.45, 16.8, -6.22], ["Al", 10.41, 10.55, 4.44], ["Al", 8.33, 14.65, -6.34], ["Al", 10.49, 12.5, -6.26], ["Al", 10.43, 14.63, -8.33], ["Al", 8.33, 14.68, -2.11], ["Al", 10.46, 12.64, -2.2], ["Al", 10.47, 14.68, -4.31], ["Al", 8.39, 14.71, 2.16], ["Al", 10.41, 12.57, 2.17], ["Al", 10.42, 14.77, 0.01], ["Al", 8.31, 2.14, -2.08], ["Al", 10.41, 12.66, 6.4], ["Al", 10.45, 14.73, 4.29], ["Al", 8.37, 18.86, -2.11], ["Al", 10.46, 16.79, -2.09], ["Al", 10.44, 18.92, -4.15], ["Al", 8.43, 6.25, -6.24], ["Al", 10.48, 16.75, 2.15], ["Al", 10.5, 6.23, -8.38], ["Al", 12.67, 10.49, -10.56], ["Al", 14.7, 8.41, -10.6], ["Al", 14.68, 2.16, -0.04], ["Al", 12.53, 6.3, -2.19], ["Al", 14.64, 4.23, -2.14], ["Al", 14.58, 6.22, -4.23], ["Al", 12.43, 6.35, 2.13], ["Al", 14.65, 4.29, 1.96], ["Al", 14.62, 6.35, -0.11], ["Al", 12.71, 10.41, -6.22], ["Al", 14.59, 8.29, -6.31], ["Al", 14.69, 10.42, -8.45], ["Al", 12.51, 10.49, -2.18], ["Al", 14.6, 8.42, -2.1], ["Al", 14.57, 10.49, -4.1], ["Al", 12.45, 10.58, 2.15], ["Al", 14.62, 8.5, 2.08], ["Al", 14.64, 10.51, -0.03], ["Al", 12.56, 10.55, 6.39], ["Al", 14.68, 16.71, -6.21], ["Al", 14.67, 10.56, 4.27], ["Al", 12.61, 14.69, -6.21], ["Al", 14.62, 12.59, -6.16], ["Al", 14.6, 6.37, 4.23], ["Al", 12.47, 14.71, -2.13], ["Al", 14.63, 12.59, -2.1], ["Al", 14.68, 14.68, -4.09], ["Al", 12.46, 14.75, 2.12], ["Al", 14.61, 12.62, 2.13], ["Al", 14.64, 14.72, 0.0], ["Al", 12.52, 2.15, -2.12], ["Al", 14.68, 12.72, 6.33], ["Al", 14.61, 14.77, 4.23], ["Al", 12.57, 18.87, -2.07], ["Al", 14.64, 16.7, -2.07], ["Al", 14.68, 18.89, -4.2], ["Al", 12.58, 6.2, -6.32], ["Al", 14.61, 16.72, 2.11], ["Al", 14.62, 6.16, -8.42], ["Sc", 0.04, 12.59, 8.35], ["Sc", 16.67, 4.2, -4.18], ["Sc", 0.0, 4.27, -0.04], ["Sc", 16.65, 8.2, -8.41], ["Sc", 16.43, 8.37, -4.23], ["Sc", 16.68, 8.44, 0.01], ["Sc", 16.67, 8.28, 4.22], ["Sc", 16.66, 12.74, -8.55], ["Sc", 0.02, 12.53, -4.02], ["Sc", 0.17, 12.62, 0.11], ["Sc", 16.7, 12.81, 4.21], ["Sc", 0.03, 16.76, -4.16], ["Sc", 16.69, 16.76, 0.01], ["Sc", 4.12, 0.04, -0.02], ["Sc", 4.16, 4.27, -4.18], ["Sc", 4.16, 4.47, 0.02], ["Sc", 3.92, 8.33, -8.48], ["Sc", 4.16, 8.36, -4.33], ["Sc", 4.21, 8.41, 0.21], ["Sc", 4.18, 8.39, 4.22], ["Sc", 4.19, 12.58, -8.65], ["Sc", 4.0, 12.23, -4.19], ["Sc", 4.17, 12.65, 0.27], ["Sc", 4.19, 12.68, 4.28], ["Sc", 4.21, 16.66, -4.2], ["Sc", 4.18, 16.75, 0.0], ["Sc", 8.31, 8.42, -12.57], ["Sc", 8.36, 4.19, -4.2], ["Sc", 8.36, 4.06, 0.01], ["Sc", 8.37, 8.33, -8.41], ["Sc", 8.61, 8.36, -4.23], ["Sc", 8.36, 8.56, -0.16], ["Sc", 8.39, 8.43, 4.4], ["Sc", 8.2, 12.57, -8.46], ["Sc", 8.5, 12.62, -4.24], ["Sc", 8.38, 12.62, -0.14], ["Sc", 8.33, 12.64, 4.41], ["Sc", 8.29, 16.73, -4.35], ["Sc", 8.34, 16.8, 0.17], ["Sc", 12.56, 0.18, -0.03], ["Sc", 12.53, 4.17, -4.18], ["Sc", 12.51, 4.24, -0.18], ["Sc", 12.8, 8.38, -8.46], ["Sc", 12.58, 8.32, -4.22], ["Sc", 12.52, 8.39, -0.15], ["Sc", 12.57, 8.6, 4.37], ["Sc", 12.7, 12.43, -8.28], ["Sc", 12.57, 12.62, -4.18], ["Sc", 12.38, 12.65, -0.12], ["Sc", 12.55, 12.59, 4.4], ["Sc", 12.56, 16.68, -4.18], ["Sc", 12.53, 16.75, -0.01]]}, "run_times": ["relaxations with the learned potential PET-MAD, and not DFT, 5 runs (57 to 233 atoms): 47 to 156 s each on 4 vCPUs (AMD EPYC).", "PBEsol relaxation, in VASP, 5 runs (208 to 233 atoms): 497 to 7,927 s each on 32 vCPUs (AMD EPYC, Intel Xeon).", "r²SCAN single point with optical matrix elements, in VASP, 6 runs (208 to 233 atoms): 1,599 to 5,180 s each on 32 vCPUs (AMD EPYC, Intel Xeon).", "PBEsol single point with optical matrix elements, in VASP, 6 runs (208 to 233 atoms): 833 to 2,308 s each on 32 vCPUs (AMD EPYC, Intel Xeon).", "LDA single point with optical matrix elements, in VASP, 6 runs (208 to 233 atoms): 1,334 to 2,045 s each on 32 vCPUs (AMD EPYC)."]}